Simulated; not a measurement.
{"formula": "CaY3In2", "space_group": "Pmma", "property": "surface energy and work function", "of": {"face": "(0 0 1)", "termination": "half a plane of Ca, with YIn at 1.58 Å beneath it as cut"}, "method": {"name": "r²SCAN on a slab", "program": "dft"}, "notes": ["The cut leaves half of one plane on each side, and a face that ends in a whole plane can have very different values.", "The cut breaks 16.3 Ca–In (3.56 to 3.59 Å), 16.3 Ca–Y (3.55 Å), 5.4 Ca–Ca (3.41 Å) and 5.4 Y–In (3.15 Å) bonds per nm², for the two new faces together.", "The slab is bare and stoichiometric. A learned potential (PET-OMat) chose its cut and starting positions, from which r²SCAN relaxed it.", "The remaining notes are on the crystal's structure and ground state.", "r²SCAN can give a metal moments that are too large, or that the real one lacks, and can choose the wrong order."], "caution": "Some of these results are doubtful; see the notes after them.", "values": {"surface_energy_J_per_m2": null, "work_function_eV": null}, "structure": {"cell": {"a": 6.824, "b": 5.386, "c": 9.388}, "sites": [["Ca", "2a", 0, 0, 0], ["Y", "2d", 0, 0.5, 0.5], ["Y", "2e", 0.25, 0, 0.3315], ["Y", "2f", 0.25, 0.5, 0.8324], ["In", "2e", 0.25, 0, 0.663], ["In", "2f", 0.25, 0.5, 0.1681]], "relaxed_in": "r²SCAN", "starting_structure": "a calculated one from the Alexandria database", "slab": {"atoms": 24, "thickness_A": 18.8, "surface_cell": {"a": 5.39, "b": 6.82, "gamma": 90.0}}}, "ground_state": {"method": "r²SCAN", "program": "dft", "energy_above_hull_meV_per_atom": 0, "magnetic_order": "antiferromagnetic"}, "notes_on_the_results": {"notes": ["More than 3.5 Å below the face, neighbouring atoms move 0.5 Å against each other as the slab relaxes, so it may no longer be a piece of this crystal. So its figures are unreliable, and none is given as a value."], "on_the_method": {"known_error": "None applies, since it gives no value."}}, "run_times": {"this_property": ["The learned potential PET-OMat, first guess at the structure, which DFT may not use (24 atoms): 7 s on 4 vCPUs (AMD EPYC).", "The learned potential PET-OMat, screening and relaxations of candidate slabs, 3 runs (at most 96 atoms): from 43 s (1 face) to 4.1 min (14 faces) on 16 vCPUs (Intel Xeon), summing to 5.9 min.", "r²SCAN relaxation in a fixed cell, 8 runs (spin-polarised, cell with vacuum): from 90 s (24 atoms, 42 k-points, 5 steps) to 38 min (96 atoms, 6 k-points, 13 steps) on 16 vCPUs, summing to 74 min.", "r²SCAN single point, 8 runs (spin-polarised): from 81 s (24 atoms, 330 k-points) to 28 min (96 atoms, 15 k-points, cell with vacuum) on 16 vCPUs, summing to 70 min.", "Together these used 40 vCPU-hours.", "These runs were for 5 cuts of its faces together."]}}